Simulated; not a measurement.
{"formula": "CuMn5Br12", "space_group": "C2/m", "property": "magnetic ordering temperature, exchange couplings and magnons", "method": {"name": "r²SCAN+U+rVV10 (U = 1.7 eV on Mn) fit to collinear orders' energies, with a classical Monte Carlo", "program": "The DFT code and UppASD 6.0.2", "known_error": "On oxides and fluorides with a U it was mostly too low, and came within a quarter of the measured ordering temperature for 7 of 9 in our first test but only 1 of 11 in a second, where it gave 0.1 to 2 times the measured one, and it was far too high for a ferromagnetic iodide."}, "notes": ["The couplings are from the energies of collinear orders, with the relaxed crystal held. 44 runs were made, in cells of up to 36 atoms. The k-meshes have 24 to 45 points.", "The Curie–Weiss temperature is much rougher than an ordering temperature, and can have the wrong sign where couplings compete.", "With a U the couplings and magnons may still be too strong. Classical spins order too low, which can hide that in the temperature.", "An element's sites are numbered as they come in the structure.", "The remaining notes are on the crystal's structure and ground state.", "r²SCAN binds monovalent Cu in halides too weakly against divalent Cu and the metal, by 0.3 to 0.5 eV for each Cu atom in our tests against measurement. So it makes the real CuCl, CuBr and CuI unstable, and halides with less Cu too stable.", "r²SCAN+U+rVV10 can choose the wrong magnetic order, or give one to a crystal that really has none."], "caution": "Some of these results are doubtful; see the notes after them.", "structure": {"cell": {"a": 6.574, "b": 11.582, "c": 12.618, "beta": 81.1}, "sites": [["Cu", "2a", 0, 0, 0], ["Mn", "2d", 0, 0.5, 0.5], ["Mn", "4g", 0, 0.3278, 0], ["Mn", "4h", 0, 0.1675, 0.5], ["Br", "4i", 0.1298, 0, 0.6219], ["Br", "4i", 0.2718, 0, 0.113], ["Br", "8j", 0.1295, 0.3335, 0.6232], ["Br", "8j", 0.2064, 0.1643, 0.878]], "relaxed_in": "r²SCAN+U+rVV10 (U = 1.7 eV on Mn)", "starting_structure": "a guess, made by putting other elements into another crystal's structure, and relaxing or resizing it with learned potentials"}, "values": {"neel_temperature_K": null}, "ground_state": {"method": "r²SCAN+U+rVV10", "program": "dft", "energy_above_hull_meV_per_atom": 14, "magnetic_order": "antiferromagnetic"}, "notes_on_the_results": {"notes": ["The fit is too poor for any of the figures below to be given as a value. Such a misfit comes from couplings of more than two spins, from orbitals that are filled differently in different orders, or from longer couplings than could be fitted.", "They are fitted to E = −Σ J e·e over pairs of unit vectors, so a positive J favours parallel spins. There are 8 couplings, out to 6.6 Å, which take in those of longer bonds. Of the couplings, 5 are too small to tell from none, and taken as none. The fit has no separate term for 5 bonds within that reach, the shortest at 3.99 Å, so their couplings are either missing or taken in by others. The fit misses the energies by 1.1 meV per spin, where those energies span 9.0 meV per spin. The spins are Cu 1.0, Mn1 5.0, Mn2 5.0 and Mn3 5.0 μB, by the orders' net moments.", "The chief couplings in meV, each with the first atom's number of such neighbours and how their spins lie: Mn2–Mn2 −1.46 (2 at 3.75 Å, opposed); Cu–Mn2 −7.48 (2 at 3.80 Å, opposed), +1.00 (4 at 3.84 Å, parallel).", "All of one atom's couplings add up to: Cu +18.9, Mn1 0.00, Mn2 +12.4, Mn3 0.00 meV. In such a sum each counts as positive where it favours this order. In the model, parallel spins lie 6.0 meV per spin above this order, with the structure held.", "In the model this order is stable against every small turn, so no spiral, canting or other order lies lower.", "In a classical Monte Carlo (UppASD) it orders at 17 K, against 58 K in mean field. In one direction its order has next to no stiffness, since its layers or chains are hardly coupled or since couplings cancel, and a lone layer or chain of such spins never quite orders. So the Monte Carlo's figure is only an estimate: the temperature at which the order spreads across the finite sample that was simulated, or across one of its layers. Whether and where the real crystal orders would depend on its anisotropy and on quantum fluctuations, which are left out. The Curie–Weiss temperature is −7.9 K for these classical spins.", "Magnons, by UppASD's linear spin-wave theory without anisotropy: their band is 36 meV wide, and a softer mode lies below the long waves, so no speed is given for them.", "With the same couplings, quantum spins that all had one S would have mean-field and Curie–Weiss temperatures (S + 1)/S times as large as these classical ones. But the model's moments differ in size, and if the real spins do too, no such factor holds.", "The remaining notes are on the crystal's structure and ground state.", "The crystal has moments on Cu, which has no U, and in our tests on such compounds the gap in r²SCAN+U+rVV10 was typically a third of HSE06's."]}, "run_times": {"this_property": ["r²SCAN+U+rVV10 single point, 44 runs (spin-polarised): from 13 s to 69 s (both of those: 36 atoms, 24 k-points) on 16 vCPUs, summing to 24 min.", "UppASD, classical Heisenberg Monte Carlo temperature scan with the model's ground state and spin waves (12 spins and 16 couplings per cell, supercells of some thousands of spins): 71 s on 16 vCPUs (AMD EPYC).", "Together these used 6.8 vCPU-hours."]}}